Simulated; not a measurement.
{"material": "amorphous La₀.₈Al₀.₂O₁.₂₉N₀.₁₄ on Si₃Ge", "family": "amorphous insulators on silicon, germanium and other cubic channels", "design": {"channel": "Si3Ge", "host": "La", "guest": "Al", "share": 0.2, "nitrogen": 0.1}, "what": "one cell of amorphous La₀.₈Al₀.₂O₁.₂₉N₀.₁₄", "formula": "Al8La32N6O51", "method": "Quenched from the melt with the learned potential PET-MAD, which also gave the vibrations, and relaxed with its cell in r²SCAN (our DFT code). The gap with vibrations is from one snapshot, so its difference from the gap at rest is noisy. A gap is at Γ. It passes over one filled level for every 20 anions, and up to as many empty ones that are spread over fewer than ten atoms. The optical permittivity is from r²SCAN in VASP.", "check_against_measurements": {"summary": "This method failed its check, against internal photoemission from one group on 12 channels and photoemission from seven groups on silicon. Between channels, a change in the insulator's conduction edge over the channel's valence edge was 0.68 eV off (root mean square), where 0.5 was allowed and predicting no change gives 0.70. A change of insulator was 0.69 eV off for electrons, against 0.64, and 0.87 for holes, against 0.92. Without silica, both were about twice as far off as predicting no change. Against internal photoemission, the conduction edges of insulators other than silica lay 0.5 eV too low on silicon, on average, and 0.5 eV too high on germanium. Barriers for holes were 0.7 eV too high on average, and Al₂O₃'s and HfO₂'s on silicon 0.9 to 2.3 eV too high. Nine of the alloy channels weren't compared, SiGe among them. The channel's gap, which the barrier for electrons subtracts, is unchecked, as are the density, the permittivity and the bonds.", "properties": {}}, "caveats": ["By our own rule, a cell is partly crystallised if its cations' strongest Bragg peak is over half a perfect crystal's. Glassy ones have 0.15 to 0.4 of it, and some lie between.", "The hybrid's gaps of these glasses can miss those of real films by about 2 eV either way. Silica's is 9.9 eV against a measured 8.9 (Afanas'ev and Stesmans, 2000)."], "quench_ps": 13.8, "partly_crystallised": false, "density_g_cm3": 5.599, "optical_permittivity_zz": 4.076, "gap_ev": {"r2scan": 2.758, "hse06": 3.6, "dielectric_dependent_pbe0": 4.291, "dielectric_dependent_pbe0_with_vibrations": 3.731}, "cations": {"Al": {"anions_around": 4.0, "median_bond_angstrom": 1.806}, "La": {"anions_around": 6.312, "median_bond_angstrom": 2.474}}, "largest_force_left_ev_angstrom": 0.045, "structure_from_learned_potential": {"lattice_angstrom": [[11.76, 0.0, 0.0], [0.0, 11.76, 0.0], [0.0, 0.0, 11.76]], "sites_fractional": [["O", 0.0846, 0.9381, 0.3712], ["La", 0.9372, 0.7342, 0.6976], ["N", 0.3709, 0.9641, 0.3556], ["O", 0.8672, 0.842, 0.2691], ["La", 0.9873, 0.6187, 0.4392], ["La", 0.2502, 0.796, 0.4035], ["N", 0.8564, 0.0425, 0.4243], ["La", 0.7927, 0.6547, 0.2093], ["O", 0.04, 0.1848, 0.6929], ["O", 0.3226, 0.622, 0.7338], ["La", 0.199, 0.5453, 0.1908], ["O", 0.9046, 0.561, 0.6146], ["La", 0.0141, 0.3928, 0.6631], ["O", 0.1188, 0.1908, 0.4388], ["O", 0.5042, 0.2393, 0.0605], ["Al", 0.9482, 0.9628, 0.3122], ["La", 0.2183, 0.0791, 0.2971], ["La", 0.4325, 0.0195, 0.5391], ["O", 0.1269, 0.6694, 0.3152], ["La", 0.7949, 0.9493, 0.0739], ["O", 0.5969, 0.404, 0.2605], ["O", 0.5791, 0.5619, 0.7302], ["La", 0.3087, 0.7972, 0.0259], ["Al", 0.2405, 0.5725, 0.613], ["N", 0.1306, 0.6896, 0.5933], ["O", 0.624, 0.4493, 0.4815], ["O", 0.6559, 0.843, 0.8042], ["O", 0.7137, 0.0844, 0.9341], ["O", 0.2138, 0.6234, 0.0115], ["La", 0.4961, 0.7315, 0.6914], ["La", 0.0275, 0.0315, 0.558], ["O", 0.9557, 0.56, 0.1068], ["Al", 0.0926, 0.9696, 0.8847], ["N", 0.9175, 0.0807, 0.2059], ["N", 0.2189, 0.417, 0.6648], ["O", 0.2254, 0.3578, 0.0296], ["O", 0.1461, 0.1521, 0.1156], ["O", 0.2158, 0.0598, 0.8685], ["O", 0.3641, 0.736, 0.2302], ["La", 0.3215, 0.1743, 0.0052], ["La", 0.2506, 0.3495, 0.4272], ["La", 0.4484, 0.4024, 0.6474], ["Al", 0.7893, 0.1093, 0.2964], ["O", 0.046, 0.4967, 0.8595], ["O", 0.8322, 0.7574, 0.0336], ["O", 0.618, 0.3046, 0.6834], ["La", 0.6769, 0.6834, 0.9296], ["O", 0.1441, 0.8347, 0.9299], ["La", 0.7213, 0.1816, 0.5543], ["La", 0.5069, 0.8786, 0.2321], ["O", 0.8851, 0.7872, 0.5285], ["O", 0.5789, 0.1148, 0.4468], ["O", 0.6665, 0.4139, 0.9503], ["O", 0.9791, 0.2715, 0.0454], ["O", 0.6262, 0.7357, 0.3312], ["O", 0.7908, 0.0222, 0.6733], ["O", 0.3691, 0.2419, 0.5576], ["La", 0.5215, 0.442, 0.0887], ["Al", 0.9985, 0.1216, 0.0814], ["O", 0.3775, 0.486, 0.2373], ["O", 0.1113, 0.3651, 0.2413], ["O", 0.6017, 0.8846, 0.5842], ["Al", 0.1135, 0.3026, 0.1086], ["O", 0.35, 0.5443, 0.5019], ["O", 0.3887, 0.2904, 0.8323], ["La", 0.2395, 0.4775, 0.8644], ["O", 0.8557, 0.3232, 0.5404], ["Al", 0.7076, 0.4018, 0.3632], ["La", 0.8854, 0.1262, 0.8176], ["O", 0.0672, 0.4389, 0.4636], ["La", 0.6039, 0.2463, 0.8698], ["O", 0.6367, 0.6007, 0.1068], ["O", 0.0386, 0.9219, 0.7455], ["O", 0.4047, 0.8247, 0.853], ["La", 0.7372, 0.8723, 0.4404], ["O", 0.7477, 0.252, 0.3361], ["La", 0.4941, 0.5769, 0.3577], ["O", 0.8439, 0.3229, 0.7972], ["La", 0.7395, 0.4676, 0.6662], ["O", 0.6719, 0.0361, 0.2334], ["O", 0.3673, 0.817, 0.5694], ["O", 0.8371, 0.6131, 0.8449], ["O", 0.555, 0.0557, 0.7381], ["La", 0.2307, 0.8328, 0.7137], ["La", 0.0075, 0.6757, 0.9701], ["La", 0.8706, 0.4254, 0.9608], ["La", 0.53, 0.194, 0.2747], ["O", 0.3412, 0.2287, 0.2903], ["Al", 0.6614, 0.9542, 0.7034], ["O", 0.8282, 0.4868, 0.3358], ["O", 0.608, 0.853, 0.0497], ["O", 0.229, 0.0113, 0.6082], ["La", 0.2408, 0.1885, 0.7051], ["La", 0.529, 0.9711, 0.9232], ["O", 0.3872, 0.9834, 0.0749], ["La", 0.9596, 0.3049, 0.3666], ["N", 0.9734, 0.0242, 0.9659]]}, "structure_after_r2scan": {"lattice_angstrom": [[11.916, -0.091, 0.433], [-0.091, 11.17, -0.28], [0.433, -0.28, 12.415]], "sites_fractional": [["O", 0.0907, 0.9313, 0.3492], ["La", 0.8769, 0.7711, 0.7067], ["N", 0.3966, 0.9774, 0.3424], ["O", 0.8785, 0.8026, 0.2992], ["La", 0.9883, 0.6339, 0.4477], ["La", 0.2466, 0.8007, 0.4146], ["N", 0.8646, 0.0437, 0.4093], ["La", 0.7824, 0.6416, 0.2089], ["O", 0.0229, 0.19, 0.6743], ["O", 0.2966, 0.6371, 0.7438], ["La", 0.2271, 0.5713, 0.1823], ["O", 0.8932, 0.5844, 0.6173], ["La", 0.0049, 0.4091, 0.665], ["O", 0.131, 0.1897, 0.42], ["O", 0.4844, 0.2745, 0.0166], ["Al", 0.953, 0.9439, 0.3021], ["La", 0.231, 0.0779, 0.28], ["La", 0.4295, 0.9971, 0.5441], ["O", 0.1455, 0.6598, 0.3292], ["La", 0.786, 0.9728, 0.0569], ["O", 0.6372, 0.4597, 0.2746], ["O", 0.5653, 0.5352, 0.7495], ["La", 0.2936, 0.8115, 0.9951], ["Al", 0.2441, 0.5648, 0.6205], ["N", 0.1517, 0.6845, 0.5755], ["O", 0.6337, 0.4375, 0.4908], ["O", 0.7146, 0.8714, 0.8272], ["O", 0.7028, 0.1229, 0.9222], ["O", 0.1881, 0.633, 0.0077], ["La", 0.4847, 0.7164, 0.7076], ["La", 0.0169, 0.0181, 0.5343], ["O", 0.9232, 0.5553, 0.0931], ["Al", 0.0764, 0.9846, 0.8697], ["N", 0.9225, 0.0533, 0.1958], ["N", 0.2061, 0.4099, 0.6674], ["O", 0.2216, 0.3767, 0.0384], ["O", 0.1498, 0.1533, 0.1137], ["O", 0.2033, 0.0658, 0.8357], ["O", 0.3302, 0.7593, 0.171], ["La", 0.3105, 0.1878, 0.973], ["La", 0.2543, 0.3661, 0.4163], ["La", 0.4462, 0.3734, 0.651], ["Al", 0.799, 0.1036, 0.2907], ["O", 0.0351, 0.4823, 0.8659], ["O", 0.8185, 0.7701, 0.0529], ["O", 0.6154, 0.2818, 0.6829], ["La", 0.6666, 0.687, 0.9457], ["O", 0.1229, 0.8422, 0.9044], ["La", 0.7263, 0.178, 0.547], ["La", 0.5103, 0.8292, 0.2054], ["O", 0.9206, 0.826, 0.5302], ["O", 0.6051, 0.043, 0.4647], ["O", 0.6829, 0.4488, 0.9946], ["O", 0.9813, 0.2857, 0.0971], ["O", 0.6234, 0.7417, 0.3411], ["O", 0.776, 0.0138, 0.6515], ["O", 0.3796, 0.2128, 0.5467], ["La", 0.5251, 0.445, 0.1338], ["Al", 0.0028, 0.1255, 0.0856], ["O", 0.3892, 0.5196, 0.2828], ["O", 0.135, 0.3803, 0.2554], ["O", 0.6798, 0.779, 0.622], ["Al", 0.1219, 0.3132, 0.1289], ["O", 0.3686, 0.5225, 0.5342], ["O", 0.3523, 0.2907, 0.809], ["La", 0.2253, 0.4781, 0.8659], ["O", 0.857, 0.3279, 0.5443], ["Al", 0.7242, 0.408, 0.3709], ["La", 0.8701, 0.1188, 0.798], ["O", 0.0682, 0.4389, 0.4746], ["La", 0.6181, 0.3015, 0.8759], ["O", 0.5881, 0.6435, 0.1204], ["O", 0.0145, 0.9362, 0.743], ["O", 0.4624, 0.7812, 0.8867], ["La", 0.7429, 0.8668, 0.4486], ["O", 0.752, 0.2513, 0.3418], ["La", 0.5138, 0.5817, 0.4074], ["O", 0.8227, 0.3297, 0.799], ["La", 0.7354, 0.4731, 0.6601], ["O", 0.6812, 0.0388, 0.2285], ["O", 0.3923, 0.7922, 0.5568], ["O", 0.8368, 0.6354, 0.8496], ["O", 0.5294, 0.9556, 0.7155], ["La", 0.202, 0.8255, 0.6981], ["La", 0.9892, 0.6836, 0.9657], ["La", 0.8819, 0.4015, 0.9738], ["La", 0.5213, 0.1399, 0.3196], ["O", 0.3589, 0.2363, 0.2899], ["Al", 0.6708, 0.9154, 0.7023], ["O", 0.8478, 0.4957, 0.3539], ["O", 0.6061, 0.8838, 0.0467], ["O", 0.2145, 0.9746, 0.568], ["La", 0.2178, 0.1872, 0.6811], ["La", 0.5383, 0.9855, 0.9157], ["O", 0.3722, 0.0031, 0.0275], ["La", 0.9716, 0.3081, 0.3738], ["N", 0.9659, 0.0615, 0.9541]]}, "run_times": ["r²SCAN and HSE06 on the channel's crystal in our DFT code (8 atoms): 120 s on 16 vCPUs (Intel Xeon).", "melt, quench and vibrations of the glass with PET-MAD, 6 runs (97 atoms): 1,445 to 1,793 s each on 4 vCPUs (AMD EPYC).", "r²SCAN relaxation of the glass in our DFT code, 6 runs (97 atoms): 278 to 640 s each on 16 vCPUs (AMD EPYC, Intel Xeon).", "levels of the glass in our DFT code, once with HSE06 and twice with dielectric-dependent PBE0, 6 runs (97 atoms): 256 to 972 s each on 16 vCPUs (AMD EPYC, Intel Xeon).", "melt and quench of the insulator on the channel with PET-MAD, 10 runs (213 atoms): 917 to 1,190 s each on 16 vCPUs (AMD EPYC, Intel Xeon).", "r²SCAN relaxation of the stack in our DFT code, 10 runs (213 atoms): 337 to 644 s each on 16 vCPUs (Intel Xeon)."]}